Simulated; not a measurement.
{"series": "Al on B's site in different crystals, at a charge of 0, as a scatterer of heat", "what_changes": "the host, in order of its own conductivity", "about": "These values are gathered from the members' own records, and the series may have further members that aren't given here. A pair of members is compared in the methods that have both. The methods disagree on it if two put it in opposite orders, each by more than any stated margin, and it's otherwise too close to tell if one is within that margin. Signs are counted likewise. A percentage is null where the mean size is within the margin. Agreement between methods doesn't show that they're right.", "quantities": [{"quantity": "the thermal resistivity that 1e20 defects per cm³ add at 300 K, in m K/kW", "methods_and_checks": ["Each value is from VASP's force constants in that method, our T-matrix for one defect, and phono3py's Boltzmann equation, with our own sum over the three lowest branches. HSE06 and PBEsol take part of their force constants from r²SCAN, so the three aren't independent. Scattering by free carriers is left out, and for dopants that give them the measured added resistivity is typically four times r²SCAN's. For other impurities r²SCAN's is typically off by a factor of 1.6, either way. Both missed our pass mark of 1.5. Defects nearly always lower the conductivity, so the tally of signs says little here."], "members": [{"member": "BP", "r²SCAN": 2.47, "HSE06": 2.48, "PBEsol": 2.72}, {"member": "cubic BN", "r²SCAN": 1.13, "HSE06": 1.06, "PBEsol": 1.11}, {"member": "BAs", "r²SCAN": 4.76, "HSE06": 4.62, "PBEsol": 4.8}], "agreement": {"all methods": {"on_each_member's_sign": {"agree": 3, "disagree": 0}, "on_each_pair's_order": {"agree": 3, "disagree": 0}}, "HSE06 against r²SCAN": {"on_each_member's_sign": {"agree": 3, "disagree": 0}, "on_each_pair's_order": {"agree": 3, "disagree": 0}, "mean_difference": -0.0667, "mean_absolute_difference_as_percent_of_the_mean_size": 2.6, "mean_absolute_difference_in_changes_between_members_as_percent_of_their_mean_size": 4.1}, "PBEsol against r²SCAN": {"on_each_member's_sign": {"agree": 3, "disagree": 0}, "on_each_pair's_order": {"agree": 3, "disagree": 0}, "mean_difference": 0.09, "mean_absolute_difference_as_percent_of_the_mean_size": 3.7, "mean_absolute_difference_in_changes_between_members_as_percent_of_their_mean_size": 7.4}}}, {"quantity": "the fall in the conductivity, as a mean over directions, at 300 K with 1e20 defects per cm³, in per cent", "methods_and_checks": ["Each value is from VASP's force constants in that method, our T-matrix for one defect, and phono3py's Boltzmann equation, with our own sum over the three lowest branches. HSE06 and PBEsol take part of their force constants from r²SCAN, so the three aren't independent. Scattering by free carriers is left out, and for dopants that give them the measured added resistivity is typically four times r²SCAN's. For other impurities r²SCAN's is typically off by a factor of 1.6, either way. Both missed our pass mark of 1.5. Defects nearly always lower the conductivity, so the tally of signs says little here."], "members": [{"member": "BP", "r²SCAN": 52.8, "HSE06": 56.0, "PBEsol": 56.4}, {"member": "cubic BN", "r²SCAN": 47.2, "HSE06": 48.2, "PBEsol": 48.4}, {"member": "BAs", "r²SCAN": 87.3, "HSE06": 88.2, "PBEsol": 85.7}], "agreement": {"margin": 1.0, "all methods": {"on_each_member's_sign": {"agree": 3, "disagree": 0}, "on_each_pair's_order": {"agree": 3, "disagree": 0}}, "HSE06 against r²SCAN": {"on_each_member's_sign": {"agree": 3, "disagree": 0}, "on_each_pair's_order": {"agree": 3, "disagree": 0}, "mean_difference": 1.7, "mean_absolute_difference_as_percent_of_the_mean_size": 2.7, "mean_absolute_difference_in_changes_between_members_as_percent_of_their_mean_size": 5.7}, "PBEsol against r²SCAN": {"on_each_member's_sign": {"agree": 3, "disagree": 0}, "on_each_pair's_order": {"agree": 3, "disagree": 0}, "mean_difference": 1.07, "mean_absolute_difference_as_percent_of_the_mean_size": 3.4, "mean_absolute_difference_in_changes_between_members_as_percent_of_their_mean_size": 13.0}}}, {"quantity": "the guest's mean stiffness against being moved alone, as a change in per cent from that of the atom that it replaces", "methods_and_checks": ["Each value is from VASP's force constants in that method, our T-matrix for one defect, and phono3py's Boltzmann equation, with our own sum over the three lowest branches. HSE06 and PBEsol take part of their force constants from r²SCAN, so the three aren't independent. Scattering by free carriers is left out, and for dopants that give them the measured added resistivity is typically four times r²SCAN's. For other impurities r²SCAN's is typically off by a factor of 1.6, either way. Both missed our pass mark of 1.5."], "members": [{"member": "BP", "r²SCAN": 4.0, "HSE06": -1.0, "PBEsol": -1.0}, {"member": "cubic BN", "r²SCAN": 18.0, "HSE06": 13.0, "PBEsol": 13.0}, {"member": "BAs", "r²SCAN": 7.0, "HSE06": 2.0, "PBEsol": 2.0}], "agreement": {"margin": 2.0, "all methods": {"on_each_member's_sign": {"agree": 1, "disagree": 0, "too_close_to_tell": 2}, "on_each_pair's_order": {"agree": 3, "disagree": 0}}, "HSE06 against r²SCAN": {"on_each_member's_sign": {"agree": 1, "disagree": 0, "too_close_to_tell": 2}, "on_each_pair's_order": {"agree": 3, "disagree": 0}, "mean_difference": -5.0, "mean_absolute_difference_as_percent_of_the_mean_size": 51.7, "mean_absolute_difference_in_changes_between_members_as_percent_of_their_mean_size": 0.0}, "PBEsol against r²SCAN": {"on_each_member's_sign": {"agree": 1, "disagree": 0, "too_close_to_tell": 2}, "on_each_pair's_order": {"agree": 3, "disagree": 0}, "mean_difference": -5.0, "mean_absolute_difference_as_percent_of_the_mean_size": 51.7, "mean_absolute_difference_in_changes_between_members_as_percent_of_their_mean_size": 0.0}}}]}